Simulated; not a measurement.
{"material": "amorphous Ta₀.₇Lu₀.₃O₂.₂ on SiGe", "family": "amorphous insulators on silicon, germanium and other cubic channels", "design": {"channel": "SiGe", "host": "Ta", "guest": "Lu", "share": 0.3, "nitrogen": 0}, "what": "one periodic stack of amorphous Ta₀.₇Lu₀.₃O₂.₂ and SiGe(001), with two interfaces", "formula": "Lu11Ta25Ge44O95Si44", "method": "A stack is periodic, with two abrupt interfaces on SiGe(001), and has no native oxide, interlayer, hydrogen or fixed charge. The insulator has just enough extra anions to take the electrons of the faces' cut bonds. The channel is an unstrained, ordered cell of eight atoms, and not a random alloy. The insulator was melted and quenched between the faces by the learned potential PET-MAD, with every mass set to 25 u, under restraints that keep the channel whole, its back bonds free of anions, the anions apart and the film unpolarised. Then r²SCAN relaxed it for up to about eight steps at one k-point, with the channel's inner planes held, and lined up the two sides by the potentials at their atoms. The insulator's edges are medians over 5 cells of the glass alone, which PET-MAD quenched and r²SCAN relaxed. They are from PBE0 with 1/ε∞ of exact exchange, in one snapshot of PET-MAD's zero-point and 300 K vibrations. The channel's edges are HSE06's at r²SCAN's lattice, with the valence edge raised as spin–orbit coupling raises r²SCAN's. The code is our DFT code, but for the channel's lattice and spin–orbit shift and the glass's ε∞, which are VASP's.", "check_against_measurements": {"summary": "This method failed its check, against internal photoemission from one group on 12 channels and photoemission from seven groups on silicon. Between channels, a change in the insulator's conduction edge over the channel's valence edge was 0.68 eV off (root mean square), where 0.5 was allowed and predicting no change gives 0.70. A change of insulator was 0.69 eV off for electrons, against 0.64, and 0.87 for holes, against 0.92. Without silica, both were about twice as far off as predicting no change. Against internal photoemission, the conduction edges of insulators other than silica lay 0.5 eV too low on silicon, on average, and 0.5 eV too high on germanium. Barriers for holes were 0.7 eV too high on average, and Al₂O₃'s and HfO₂'s on silicon 0.9 to 2.3 eV too high. Nine of the alloy channels weren't compared, SiGe among them. The channel's gap, which the barrier for electrons subtracts, is unchecked, as are the density, the permittivity and the bonds.", "properties": {}}, "caveats": ["The potential feels no long-range field, and it sets where the ions near the interface end up, and so the interface's dipole. Melting eight pairs again in r²SCAN moved their mean barriers by up to 0.7 eV, and the standard errors leave that out.", "A stack has a gap if r²SCAN gives it over 0.3 eV at its one k-point. The others are averaged in, and the mean is unsound if they are the majority.", "By our own rule, a cell is partly crystallised if its cations' strongest Bragg peak is over half a perfect crystal's. Glassy ones have 0.15 to 0.4 of it, and some lie between.", "The hybrid's gaps of these glasses can miss those of real films by about 2 eV either way. Silica's is 9.9 eV against a measured 8.9 (Afanas'ev and Stesmans, 2000)."], "this_stack": {"electron_barrier_ev": 1.515, "hole_barrier_ev": 3.201, "r2scan_gap_at_one_k_point_ev": 1.139}, "mean_of_all_stacks": {"electron_barrier_ev": 1.178, "hole_barrier_ev": 3.538, "percent_with_a_gap": 100.0}, "partly_crystallised": false, "strongest_bragg_peak_of_the_cations": 0.189, "mean_atom_of_the_channel_faces": {"bonds_to_insulator_anions": 2.0, "bonds_to_insulator_cations": 0.0, "bonds_along_the_face": 0.0, "share_with_under_four_bonds": 0.0}, "largest_force_left_ev_angstrom": 0.1, "quench_ps": 14.1, "structure_from_learned_potential": {"lattice_angstrom": [[11.106, 0.0, 0.0], [0.0, 11.106, 0.0], [0.0, 0.0, 31.676]], "sites_fractional": [["Si", 0.0266, 0.0338, 0.4385], ["Ge", 0.2355, 0.2423, 0.4376], ["Si", 0.0243, 0.5285, 0.4408], ["Ge", 0.2342, 0.7414, 0.437], ["Si", 0.5152, 0.0272, 0.4393], ["Ge", 0.7242, 0.2383, 0.4382], ["Si", 0.5227, 0.5264, 0.4403], ["Ge", 0.7251, 0.7369, 0.4321], ["Si", 0.1166, 0.3808, 0.3959], ["Ge", 0.3801, 0.1315, 0.3943], ["Si", 0.1189, 0.8839, 0.3952], ["Ge", 0.3814, 0.6273, 0.3955], ["Si", 0.6149, 0.3806, 0.3951], ["Ge", 0.879, 0.1321, 0.3959], ["Si", 0.6126, 0.8847, 0.3936], ["Ge", 0.8818, 0.6254, 0.3952], ["Si", 0.0019, 0.2537, 0.3511], ["Ge", 0.2504, 0.0025, 0.3515], ["Si", 0.0033, 0.753, 0.3512], ["Ge", 0.2485, 0.5013, 0.3522], ["Si", 0.5026, 0.2534, 0.3503], ["Ge", 0.7502, 0.003, 0.3518], ["Si", 0.5009, 0.752, 0.3504], ["Ge", 0.7489, 0.4999, 0.3518], ["Si", 0.1223, 0.125, 0.3068], ["Ge", 0.3778, 0.375, 0.3068], ["Si", 0.1223, 0.625, 0.3068], ["Ge", 0.3778, 0.875, 0.3068], ["Si", 0.6223, 0.125, 0.3068], ["Ge", 0.8778, 0.375, 0.3068], ["Si", 0.6223, 0.625, 0.3068], ["Ge", 0.8778, 0.875, 0.3068], ["Si", 0.0027, 0.0, 0.263], ["Ge", 0.2472, 0.25, 0.263], ["Si", 0.0027, 0.5, 0.263], ["Ge", 0.2472, 0.75, 0.263], ["Si", 0.5027, 0.0, 0.263], ["Ge", 0.7472, 0.25, 0.263], ["Si", 0.5027, 0.5, 0.263], ["Ge", 0.7472, 0.75, 0.263], ["Si", 0.1223, 0.375, 0.2191], ["Ge", 0.3778, 0.125, 0.2191], ["Si", 0.1223, 0.875, 0.2191], ["Ge", 0.3778, 0.625, 0.2191], ["Si", 0.6223, 0.375, 0.2191], ["Ge", 0.8778, 0.125, 0.2191], ["Si", 0.6223, 0.875, 0.2191], ["Ge", 0.8778, 0.625, 0.2191], ["Si", 0.0027, 0.25, 0.1753], ["Ge", 0.2472, 0.0, 0.1753], ["Si", 0.0027, 0.75, 0.1753], ["Ge", 0.2472, 0.5, 0.1753], ["Si", 0.5027, 0.25, 0.1753], ["Ge", 0.7472, 0.0, 0.1753], ["Si", 0.5027, 0.75, 0.1753], ["Ge", 0.7472, 0.5, 0.1753], ["Si", 0.1223, 0.125, 0.1315], ["Ge", 0.3778, 0.375, 0.1315], ["Si", 0.1223, 0.625, 0.1315], ["Ge", 0.3778, 0.875, 0.1315], ["Si", 0.6223, 0.125, 0.1315], ["Ge", 0.8778, 0.375, 0.1315], ["Si", 0.6223, 0.625, 0.1315], ["Ge", 0.8778, 0.875, 0.1315], ["Si", 0.0034, 0.9972, 0.0861], ["Ge", 0.2509, 0.2475, 0.0868], ["Si", 0.0073, 0.4945, 0.0878], ["Ge", 0.2498, 0.7501, 0.086], ["Si", 0.5085, 0.9893, 0.0888], ["Ge", 0.7506, 0.2498, 0.0888], ["Si", 0.5027, 0.4996, 0.0872], ["Ge", 0.7547, 0.7447, 0.0856], ["Si", 0.1246, 0.3736, 0.0421], ["Ge", 0.3809, 0.1087, 0.0477], ["Si", 0.1203, 0.8678, 0.0409], ["Ge", 0.3875, 0.6299, 0.0418], ["Si", 0.6234, 0.3693, 0.0457], ["Ge", 0.88, 0.1302, 0.0442], ["Si", 0.6241, 0.8675, 0.0421], ["Ge", 0.8913, 0.6167, 0.0425], ["Si", 0.0262, 0.2256, 0.9998], ["Ge", 0.24, 0.0089, 0.9992], ["Si", 0.0233, 0.7235, 0.9961], ["Ge", 0.2375, 0.5226, 0.0002], ["Si", 0.5174, 0.2208, 0.0083], ["Ge", 0.7277, 0.0251, 0.0037], ["Si", 0.5387, 0.7188, 0.9956], ["Ge", 0.7434, 0.502, 0.001], ["O", 0.025, 0.0786, 0.5829], ["Ta", 0.8565, 0.8976, 0.5189], ["Ta", 0.9436, 0.2214, 0.6117], ["O", 0.9385, 0.7783, 0.6397], ["Ta", 0.9232, 0.716, 0.5863], ["Ta", 0.0674, 0.3106, 0.9004], ["O", 0.181, 0.4527, 0.5328], ["O", 0.309, 0.0535, 0.5475], ["O", 0.0755, 0.1157, 0.8803], ["Lu", 0.507, 0.471, 0.8216], ["O", 0.7886, 0.2412, 0.595], ["O", 0.9923, 0.3231, 0.5614], ["O", 0.1508, 0.9405, 0.8212], ["O", 0.6193, 0.1185, 0.4574], ["O", 0.3349, 0.1972, 0.7434], ["O", 0.1135, 0.982, 0.7312], ["O", 0.6357, 0.9203, 0.9043], ["O", 0.0814, 0.4689, 0.9096], ["O", 0.6391, 0.6172, 0.9851], ["Ta", 0.5883, 0.0723, 0.8822], ["Lu", 0.2788, 0.0797, 0.8889], ["O", 0.3282, 0.7441, 0.8868], ["Ta", 0.2464, 0.5759, 0.7794], ["Ta", 0.3575, 0.8968, 0.5258], ["O", 0.1116, 0.3187, 0.8379], ["O", 0.7671, 0.0249, 0.5401], ["O", 0.4905, 0.8443, 0.5519], ["O", 0.7028, 0.1957, 0.8965], ["O", 0.776, 0.8026, 0.4804], ["O", 0.9569, 0.9798, 0.4793], ["O", 0.6344, 0.0757, 0.7415], ["O", 0.9017, 0.3226, 0.8698], ["O", 0.4443, 0.2145, 0.6494], ["O", 0.3079, 0.1509, 0.822], ["Ta", 0.8955, 0.6315, 0.7312], ["O", 0.4237, 0.3086, 0.5613], ["Ta", 0.732, 0.3652, 0.9019], ["O", 0.5726, 0.3433, 0.7747], ["O", 0.6707, 0.0395, 0.65], ["O", 0.3063, 0.4833, 0.9507], ["Ta", 0.0153, 0.4784, 0.5443], ["O", 0.1311, 0.1249, 0.4542], ["O", 0.1344, 0.6382, 0.9777], ["O", 0.167, 0.5752, 0.8294], ["Lu", 0.7642, 0.9817, 0.788], ["O", 0.6103, 0.0695, 0.8249], ["O", 0.7882, 0.7216, 0.8926], ["Lu", 0.6301, 0.9269, 0.5918], ["O", 0.9039, 0.1173, 0.6594], ["O", 0.0118, 0.8711, 0.8943], ["O", 0.5073, 0.7598, 0.7184], ["O", 0.6339, 0.5675, 0.7824], ["O", 0.1948, 0.732, 0.7606], ["O", 0.3838, 0.463, 0.8768], ["O", 0.4219, 0.2915, 0.9786], ["Ta", 0.1797, 0.0109, 0.5927], ["Ta", 0.4135, 0.1636, 0.5965], ["O", 0.9413, 0.8874, 0.8005], ["Ta", 0.0908, 0.8657, 0.7699], ["O", 0.5717, 0.3826, 0.921], ["O", 0.8701, 0.5595, 0.5682], ["O", 0.8302, 0.972, 0.8659], ["O", 0.388, 0.9918, 0.6276], ["Lu", 0.4586, 0.0617, 0.771], ["Ta", 0.4808, 0.8044, 0.891], ["O", 0.5539, 0.0998, 0.5699], ["O", 0.4935, 0.7666, 0.9502], ["O", 0.9006, 0.6088, 0.7877], ["Lu", 0.7523, 0.6489, 0.8321], ["O", 0.5684, 0.8147, 0.6391], ["O", 0.1803, 0.2707, 0.6861], ["O", 0.4401, 0.9707, 0.4776], ["O", 0.8033, 0.9775, 0.9582], ["Ta", 0.7022, 0.4095, 0.7471], ["O", 0.7015, 0.7977, 0.7861], ["Ta", 0.2436, 0.2652, 0.7861], ["O", 0.9927, 0.8246, 0.5452], ["Lu", 0.232, 0.5823, 0.8936], ["Lu", 0.6949, 0.1989, 0.5403], ["O", 0.4633, 0.4764, 0.4831], ["Ta", 0.434, 0.8566, 0.669], ["Ta", 0.9586, 0.2791, 0.8097], ["O", 0.198, 0.4777, 0.7345], ["O", 0.8417, 0.0022, 0.7245], ["O", 0.0774, 0.6242, 0.5773], ["O", 0.6965, 0.4661, 0.8564], ["O", 0.5599, 0.7058, 0.8511], ["O", 0.7928, 0.4394, 0.9509], ["O", 0.1283, 0.1251, 0.9948], ["O", 0.2966, 0.3036, 0.483], ["O", 0.9702, 0.7869, 0.7265], ["O", 0.3977, 0.9789, 0.7126], ["Ta", 0.1232, 0.4211, 0.6792], ["O", 0.9699, 0.4866, 0.4862], ["O", 0.911, 0.1214, 0.8114], ["Ta", 0.537, 0.7437, 0.7747], ["O", 0.3275, 0.4071, 0.7975], ["O", 0.1275, 0.6269, 0.4514], ["O", 0.2322, 0.8511, 0.5706], ["O", 0.7507, 0.5536, 0.714], ["O", 0.4542, 0.1865, 0.8967], ["O", 0.2827, 0.7853, 0.4878], ["Ta", 0.844, 0.8613, 0.9158], ["Ta", 0.0017, 0.9859, 0.8517], ["O", 0.3739, 0.561, 0.559], ["O", 0.9881, 0.266, 0.9524], ["O", 0.2105, 0.5019, 0.6402], ["O", 0.2378, 0.2684, 0.9115], ["O", 0.7594, 0.2907, 0.4881], ["O", 0.996, 0.5289, 0.7049], ["O", 0.836, 0.3664, 0.7809], ["O", 0.9325, 0.7744, 0.9612], ["O", 0.7788, 0.8053, 0.5685], ["O", 0.9903, 0.3543, 0.6447], ["O", 0.7246, 0.2893, 0.7053], ["O", 0.626, 0.6239, 0.4521], ["Lu", 0.9809, 0.9387, 0.6795], ["O", 0.1514, 0.9744, 0.6491], ["Ta", 0.4002, 0.347, 0.9216], ["Ta", 0.351, 0.4244, 0.526], ["Ta", 0.7384, 0.112, 0.6948], ["O", 0.2826, 0.9906, 0.9473], ["O", 0.2378, 0.1675, 0.6103], ["O", 0.4607, 0.8793, 0.7925], ["O", 0.4349, 0.9653, 0.8747], ["Lu", 0.2593, 0.6525, 0.6004], ["O", 0.4095, 0.6214, 0.7892], ["Lu", 0.2902, 0.1166, 0.6806], ["O", 0.0745, 0.2588, 0.7659], ["O", 0.3163, 0.7506, 0.654], ["O", 0.6141, 0.1317, 0.9839]]}, "structure_after_r2scan": {"lattice_angstrom": [[11.106, 0.0, 0.0], [0.0, 11.106, 0.0], [0.0, 0.0, 31.676]], "sites_fractional": [["Si", 0.0259, 0.0325, 0.4378], ["Ge", 0.2327, 0.2422, 0.4372], ["Si", 0.0237, 0.5286, 0.4393], ["Ge", 0.2328, 0.7405, 0.4359], ["Si", 0.5151, 0.0279, 0.4396], ["Ge", 0.7254, 0.2396, 0.4373], ["Si", 0.5213, 0.527, 0.439], ["Ge", 0.7243, 0.7354, 0.4313], ["Si", 0.1158, 0.3794, 0.3958], ["Ge", 0.3789, 0.1321, 0.3948], ["Si", 0.1187, 0.8825, 0.3951], ["Ge", 0.3799, 0.6285, 0.395], ["Si", 0.6141, 0.3788, 0.3951], ["Ge", 0.8775, 0.1312, 0.3958], ["Si", 0.6126, 0.8838, 0.3943], ["Ge", 0.8802, 0.6259, 0.3947], ["Si", 0.0007, 0.253, 0.3506], ["Ge", 0.2502, 0.0019, 0.3512], ["Si", 0.0026, 0.7528, 0.3507], ["Ge", 0.2478, 0.5001, 0.3516], ["Si", 0.5012, 0.2526, 0.3499], ["Ge", 0.7492, 0.0014, 0.3514], ["Si", 0.5007, 0.7525, 0.3501], ["Ge", 0.7477, 0.4985, 0.3514], ["Si", 0.1223, 0.125, 0.3068], ["Ge", 0.3778, 0.375, 0.3068], ["Si", 0.1223, 0.625, 0.3068], ["Ge", 0.3778, 0.875, 0.3068], ["Si", 0.6223, 0.125, 0.3068], ["Ge", 0.8778, 0.375, 0.3068], ["Si", 0.6223, 0.625, 0.3068], ["Ge", 0.8778, 0.875, 0.3068], ["Si", 0.0027, 0.0, 0.263], ["Ge", 0.2472, 0.25, 0.263], ["Si", 0.0027, 0.5, 0.263], ["Ge", 0.2472, 0.75, 0.263], ["Si", 0.5027, 0.0, 0.263], ["Ge", 0.7472, 0.25, 0.263], ["Si", 0.5027, 0.5, 0.263], ["Ge", 0.7472, 0.75, 0.263], ["Si", 0.1223, 0.375, 0.2191], ["Ge", 0.3778, 0.125, 0.2191], ["Si", 0.1223, 0.875, 0.2191], ["Ge", 0.3778, 0.625, 0.2191], ["Si", 0.6223, 0.375, 0.2191], ["Ge", 0.8778, 0.125, 0.2191], ["Si", 0.6223, 0.875, 0.2191], ["Ge", 0.8778, 0.625, 0.2191], ["Si", 0.0027, 0.25, 0.1753], ["Ge", 0.2472, 0.0, 0.1753], ["Si", 0.0027, 0.75, 0.1753], ["Ge", 0.2472, 0.5, 0.1753], ["Si", 0.5027, 0.25, 0.1753], ["Ge", 0.7472, 0.0, 0.1753], ["Si", 0.5027, 0.75, 0.1753], ["Ge", 0.7472, 0.5, 0.1753], ["Si", 0.1223, 0.125, 0.1315], ["Ge", 0.3778, 0.375, 0.1315], ["Si", 0.1223, 0.625, 0.1315], ["Ge", 0.3778, 0.875, 0.1315], ["Si", 0.6223, 0.125, 0.1315], ["Ge", 0.8778, 0.375, 0.1315], ["Si", 0.6223, 0.625, 0.1315], ["Ge", 0.8778, 0.875, 0.1315], ["Si", 0.0025, 0.9978, 0.0859], ["Ge", 0.2499, 0.2474, 0.0872], ["Si", 0.0045, 0.4954, 0.0882], ["Ge", 0.2497, 0.7507, 0.0863], ["Si", 0.5052, 0.991, 0.089], ["Ge", 0.7502, 0.2501, 0.0886], ["Si", 0.5022, 0.4996, 0.0876], ["Ge", 0.7529, 0.7457, 0.0859], ["Si", 0.1203, 0.3713, 0.043], ["Ge", 0.378, 0.1098, 0.0471], ["Si", 0.1214, 0.8692, 0.0406], ["Ge", 0.3863, 0.6288, 0.0422], ["Si", 0.6204, 0.3688, 0.0455], ["Ge", 0.8775, 0.1289, 0.0431], ["Si", 0.6198, 0.8671, 0.0425], ["Ge", 0.8869, 0.6157, 0.0423], ["Si", 0.0242, 0.2258, 0.9996], ["Ge", 0.2381, 0.0101, 0.9979], ["Si", 0.0257, 0.7205, 0.9981], ["Ge", 0.2353, 0.5176, 0.0033], ["Si", 0.5156, 0.2207, 0.0077], ["Ge", 0.7234, 0.0214, 0.004], ["Si", 0.5341, 0.7199, 0.9959], ["Ge", 0.7371, 0.5016, 0.0011], ["O", 0.0177, 0.0783, 0.582], ["Ta", 0.8543, 0.898, 0.518], ["Ta", 0.9366, 0.2223, 0.6095], ["O", 0.9297, 0.7801, 0.6398], ["Ta", 0.9165, 0.716, 0.5864], ["Ta", 0.0548, 0.3153, 0.8992], ["O", 0.1789, 0.463, 0.5306], ["O", 0.3032, 0.0514, 0.5469], ["O", 0.0607, 0.1207, 0.8763], ["Lu", 0.4922, 0.4759, 0.8232], ["O", 0.7846, 0.2394, 0.59], ["O", 0.9965, 0.3264, 0.5616], ["O", 0.135, 0.9339, 0.82], ["O", 0.6181, 0.121, 0.4582], ["O", 0.3265, 0.2039, 0.7408], ["O", 0.1041, 0.9728, 0.7306], ["O", 0.6089, 0.9283, 0.9053], ["O", 0.0674, 0.4727, 0.9098], ["O", 0.6364, 0.6201, 0.9855], ["Ta", 0.5689, 0.0745, 0.8799], ["Lu", 0.2623, 0.0817, 0.886], ["O", 0.3111, 0.7511, 0.8904], ["Ta", 0.2276, 0.5654, 0.7829], ["Ta", 0.355, 0.8945, 0.5253], ["O", 0.0933, 0.329, 0.8357], ["O", 0.7588, 0.023, 0.538], ["O", 0.4866, 0.8403, 0.5519], ["O", 0.685, 0.198, 0.8933], ["O", 0.7777, 0.7995, 0.4799], ["O", 0.9569, 0.9799, 0.4793], ["O", 0.619, 0.0744, 0.739], ["O", 0.8878, 0.322, 0.8702], ["O", 0.4351, 0.2144, 0.6473], ["O", 0.2882, 0.1531, 0.8184], ["Ta", 0.881, 0.6342, 0.731], ["O", 0.4197, 0.3068, 0.5592], ["Ta", 0.7204, 0.3661, 0.9006], ["O", 0.5643, 0.3439, 0.7786], ["O", 0.6628, 0.0413, 0.6484], ["O", 0.2978, 0.4779, 0.9531], ["Ta", 0.012, 0.481, 0.5429], ["O", 0.1308, 0.1228, 0.4538], ["O", 0.1361, 0.6345, 0.9796], ["O", 0.1599, 0.5793, 0.834], ["Lu", 0.7486, 0.9835, 0.786], ["O", 0.5951, 0.0667, 0.8225], ["O", 0.781, 0.7195, 0.8933], ["Lu", 0.6257, 0.9245, 0.5907], ["O", 0.8926, 0.122, 0.6576], ["O", 0.0113, 0.8749, 0.8942], ["O", 0.4941, 0.7598, 0.7175], ["O", 0.6181, 0.5702, 0.7823], ["O", 0.164, 0.7131, 0.76], ["O", 0.3713, 0.4704, 0.879], ["O", 0.4187, 0.2866, 0.9772], ["Ta", 0.1734, 0.0083, 0.592], ["Ta", 0.4048, 0.1639, 0.5942], ["O", 0.9243, 0.8889, 0.7994], ["Ta", 0.0741, 0.8583, 0.7693], ["O", 0.5587, 0.3825, 0.919], ["O", 0.8656, 0.5605, 0.5663], ["O", 0.8198, 0.9613, 0.8681], ["O", 0.3729, 0.9907, 0.6263], ["Lu", 0.4435, 0.0638, 0.7701], ["Ta", 0.4651, 0.81, 0.8918], ["O", 0.5457, 0.0957, 0.5698], ["O", 0.4842, 0.7649, 0.9508], ["O", 0.8866, 0.6143, 0.7877], ["Lu", 0.7371, 0.6549, 0.832], ["O", 0.5608, 0.8188, 0.6395], ["O", 0.1578, 0.2624, 0.6862], ["O", 0.4406, 0.9723, 0.4785], ["O", 0.7934, 0.964, 0.9584], ["Ta", 0.6884, 0.4113, 0.7484], ["O", 0.682, 0.8009, 0.7859], ["Ta", 0.227, 0.2695, 0.782], ["O", 0.9882, 0.8241, 0.5461], ["Lu", 0.2216, 0.587, 0.8989], ["Lu", 0.6822, 0.1951, 0.5362], ["O", 0.4595, 0.4809, 0.4824], ["Ta", 0.4234, 0.8584, 0.6681], ["Ta", 0.9434, 0.2743, 0.8095], ["O", 0.1695, 0.4446, 0.7433], ["O", 0.8322, 0.0132, 0.7241], ["O", 0.0715, 0.6228, 0.5786], ["O", 0.6852, 0.4723, 0.8564], ["O", 0.5414, 0.7095, 0.8513], ["O", 0.7797, 0.4364, 0.9506], ["O", 0.127, 0.1269, 0.9937], ["O", 0.2919, 0.3047, 0.4831], ["O", 0.9472, 0.7924, 0.7257], ["O", 0.3864, 0.9806, 0.7111], ["Ta", 0.1048, 0.4159, 0.6809], ["O", 0.9672, 0.4877, 0.4848], ["O", 0.885, 0.119, 0.8138], ["Ta", 0.518, 0.7444, 0.774], ["O", 0.3181, 0.4056, 0.8002], ["O", 0.1278, 0.6251, 0.4508], ["O", 0.2283, 0.8492, 0.5702], ["O", 0.7387, 0.5541, 0.7143], ["O", 0.437, 0.1891, 0.894], ["O", 0.283, 0.7833, 0.487], ["Ta", 0.8485, 0.8529, 0.9172], ["Ta", 0.9866, 0.9858, 0.8501], ["O", 0.373, 0.5559, 0.5617], ["O", 0.9834, 0.2663, 0.9524], ["O", 0.2017, 0.4999, 0.6455], ["O", 0.2237, 0.271, 0.9096], ["O", 0.7616, 0.2915, 0.4873], ["O", 0.9883, 0.5342, 0.7059], ["O", 0.8268, 0.3681, 0.7798], ["O", 0.9402, 0.766, 0.9607], ["O", 0.774, 0.8056, 0.5683], ["O", 0.9755, 0.3579, 0.6442], ["O", 0.7078, 0.292, 0.7059], ["O", 0.6262, 0.6219, 0.4516], ["Lu", 0.9699, 0.9433, 0.6794], ["O", 0.141, 0.9771, 0.6486], ["Ta", 0.3883, 0.3468, 0.9213], ["Ta", 0.348, 0.4275, 0.5248], ["Ta", 0.7255, 0.1167, 0.6936], ["O", 0.2782, 0.9954, 0.9454], ["O", 0.2294, 0.1674, 0.6084], ["O", 0.4386, 0.8794, 0.79], ["O", 0.4158, 0.967, 0.8707], ["Lu", 0.2525, 0.6456, 0.6017], ["O", 0.3897, 0.6216, 0.788], ["Lu", 0.2819, 0.1194, 0.6786], ["O", 0.0572, 0.2332, 0.7674], ["O", 0.3072, 0.7499, 0.6539], ["O", 0.613, 0.1311, 0.9841]]}, "definitions": "The barrier for holes is the channel's valence edge less the insulator's, and that for electrons is the insulator's conduction edge less the channel's. By our own rule, the glass's valence edge passes over one filled level for every 20 anions, which in oxides usually puts it 0.2 to 0.7 eV under the highest, and with nitrogen can put it further. Its conduction edge passes over up to as many empty levels that are spread over fewer than ten atoms.", "run_times": ["r²SCAN and HSE06 on the channel's crystal in our DFT code (8 atoms): 40 s on 16 vCPUs (AMD EPYC).", "melt, quench and vibrations of the glass with PET-MAD, 5 runs (96 atoms): 981 to 3,598 s each on 4 vCPUs (AMD EPYC, Intel Xeon).", "r²SCAN relaxation of the glass in our DFT code, 5 runs (96 atoms): 207 to 606 s each on 16 vCPUs (AMD EPYC, Intel Xeon).", "levels of the glass in our DFT code, once with HSE06 and twice with dielectric-dependent PBE0, 5 runs (96 atoms): 291 to 704 s each on 16 vCPUs (AMD EPYC, Intel Xeon).", "melt and quench of the insulator on the channel with PET-MAD, 10 runs (219 atoms): 539 to 1,274 s each on 16 vCPUs (Intel Xeon).", "r²SCAN relaxation of the stack in our DFT code, 10 runs (219 atoms): 203 to 470 s each on 16 vCPUs (AMD EPYC, Intel Xeon).", "melt, quench and vibrations of the glass with PET-MAD, with no result as it passed its time limit: 14,404 s on 4 vCPUs (Intel Xeon)."]}